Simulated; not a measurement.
{"formula": "CsCr5S8", "space_group": "C2/m", "property": "lattice thermal conductivity", "of": {"temperature_K": 600}, "method": {"name": "the phonons' Boltzmann equation with three-phonon, four-phonon and isotope scattering but none by spins, and wave-like tunnelling between branches, on forces from r²SCAN", "program": "The DFT code, phono3py 4.13 and FourPhonon 1.3, with our own scripts for the force constants", "known_error": "In our test of r²SCAN near 300 K on 44 crystals that are bonded in three dimensions, it lay typically 13% above single crystals' measured values and 50% above polycrystals', and one in ten was off by a factor of 2. None of those was a metal or a magnet, or held hydrogen."}, "notes": ["The conductivity is a mean over directions, for the perfect lattice as it is at 0 K, whether or not that survives to this temperature.", "The force constants were fitted to the forces in 50 randomly displaced supercells, with Born charges found by perturbation theory with PBEsol+U, on the crystal as relaxed in that, with a U of 2.8 eV on Cr.", "The forces are those of the antiferromagnetic state that was calculated, at 0 K. Heat that the spins carry is left out, and so is their scattering of phonons. That scattering would lower the lattice's part, above all where the spins are disordered. In our test at 300 K, MnF₂, MnO and MnTe, and NiO and Fe₂O₃ with a U, came out at 0.7 to 1.4 times their measured conductivities, but Cr₂O₃ at 3.4 times.", "The strongest bonds set the cubic forces' share, which says little of a loosely held atom.", "The carriers' medians are weighted by the heat that each mode carries, and that of the free path needn't be the product of the other two. These medians follow whichever modes still carry the heat, so more scattering can raise them.", "The carriers' speed along a direction is only its part that way, and the figures that name no direction are of the mean.", "Branches are counted from the lowest at each wavevector.", "The phonons' mesh has 630 wavevectors, and a listed mode's share of the heat is that of all its equivalent wavevectors together. The modes nearest Γ also stand for the longer waves that the mesh misses, so their shares, and those of the lowest frequencies, depend on the mesh.", "Tunnelling between branches is in the conductivity, and is left out of the shares of the heat and of the medians.", "An element's sites are numbered in the order in which the structure lists them.", "The heat capacity and the diffusivity too are the vibrations' alone.", "Wavevectors q are in the reciprocal axes of the conventional cell.", "The remaining notes are on the crystal's structure and ground state.", "r²SCAN can choose the wrong magnetic order, or give one to a crystal that really has none."], "caution": "The crystal's structure or ground state is in some doubt; see the notes after the results.", "values": {"conductivity_W_per_m_K": 3.4, "conductivity_by_axis_W_per_m_K": {"a": 2.1, "b": 6.2, "c": 1.8}, "principal_conductivities_W_per_m_K": [1.8, 2.2, 6.2], "isotopically_pure_conductivity_W_per_m_K": 3.4, "conductivity_in_100_nm_grains_W_per_m_K": 2.8, "conductivity_by_axis_within_one_100_nm_grain_W_per_m_K": {"a": 1.6, "b": 5.5, "c": 1.3}, "frequency_below_which_heat_is_carried_in_100_nm_grains_cm-1": {"50%": 106, "90%": 199}, "percent_of_heat_by_the_lowest_three_branches_in_100_nm_grains": 32, "lattice_thermal_diffusivity_mm2_per_s": 1.6, "isochoric_heat_capacity_MJ_per_m3_K": 2.08, "heat_carriers": {"median_free_path_nm": 10, "median_speed_km_per_s": 2.5, "median_lifetime_ps": 4.1, "percent_of_heat_capacity_that_carries_half_the_heat": 3.3}, "heat_carriers_along_the_best_direction": {"median_speed_km_per_s": 2.2, "median_lifetime_ps": 3.1, "percent_of_heat_capacity_that_carries_half_the_heat": 4.1}, "heat_carriers_along_the_worst_direction": {"median_speed_km_per_s": 1.8, "median_lifetime_ps": 10, "percent_of_heat_capacity_that_carries_half_the_heat": 0.23}, "frequency_below_which_heat_is_carried_cm-1": {"50%": 91, "90%": 192}, "percent_of_heat_by_frequency_cm-1": {"0 to 25": 9, "25 to 50": 23, "50 to 75": 9, "75 to 100": 14, "100 to 125": 13, "125 to 150": 13, "150 to 175": 6, "175 to 200": 5, "200 to 225": 3, "225 to 250": 1, "over 250": 4}, "percent_of_heat_by_branch": {"1": 14, "2": 13, "3": 14, "4": 9, "5": 8, "6": 8, "7 to 42": 35}, "modes_that_carry_the_most_heat": [{"branch": 3, "at": "q = (0, 0, 1/7)", "equivalent_wavevectors": 2, "frequency_cm-1": 29, "speed_km_per_s": 5.3, "lifetime_ps": 30, "percent_of_heat": 2.0}, {"branch": 2, "at": "q = (0, 1/15, 1/7)", "equivalent_wavevectors": 4, "frequency_cm-1": 29, "speed_km_per_s": 3.3, "lifetime_ps": 28, "percent_of_heat": 1.5}, {"branch": 3, "at": "q = (1/3, 0, 0)", "equivalent_wavevectors": 2, "frequency_cm-1": 33, "speed_km_per_s": 4.9, "lifetime_ps": 21, "percent_of_heat": 1.4}, {"branch": 3, "at": "q = (0, 1/15, 0)", "equivalent_wavevectors": 2, "frequency_cm-1": 38, "speed_km_per_s": 5.6, "lifetime_ps": 15, "percent_of_heat": 1.4}, {"branch": 1, "at": "q = (1/3, 0, −1/7)", "equivalent_wavevectors": 2, "frequency_cm-1": 19, "speed_km_per_s": 2.8, "lifetime_ps": 63, "percent_of_heat": 1.4}, {"branch": 1, "at": "q = (0, 1/15, 1/7)", "equivalent_wavevectors": 4, "frequency_cm-1": 24, "speed_km_per_s": 2.9, "lifetime_ps": 30, "percent_of_heat": 1.2}, {"branch": 2, "at": "q = (1/3, 1/15, 0)", "equivalent_wavevectors": 4, "frequency_cm-1": 30, "speed_km_per_s": 3.2, "lifetime_ps": 23, "percent_of_heat": 1.2}, {"branch": 1, "at": "q = (0, 1/15, 0)", "equivalent_wavevectors": 2, "frequency_cm-1": 19, "speed_km_per_s": 2.9, "lifetime_ps": 41, "percent_of_heat": 1.1}], "heat_capacity_weighted_anharmonic_linewidth_percent_of_frequency": 1.8, "cubic_forces_at_classical_thermal_displacements_percent_of_harmonic": 22, "four_phonon_percent_of_heat_carrying_phonons_scattering": 14, "tunnelling_percent_of_conductivity": 7}, "structure": {"cell": {"a": 18.07, "b": 3.516, "c": 8.819, "beta": 105.23}, "sites": [["Cs", "2a", 0, 0, 0], ["Cr", "2d", 0, 0.5, 0.5], ["Cr", "4i", 0.1617, 0, 0.4847], ["Cr", "4i", 0.2055, 0, 0.833], ["S", "4i", 0.0762, 0, 0.6494], ["S", "4i", 0.2597, 0, 0.3403], ["S", "4i", 0.3269, 0, 0.0164], ["S", "4i", 0.4106, 0, 0.6599]], "relaxed_in": "r²SCAN", "starting_structure": "a measured one from the Crystallography Open Database"}, "ground_state": {"method": "r²SCAN", "program": "dft", "energy_above_hull_meV_per_atom": 0, "magnetic_order": "antiferromagnetic"}, "notes_on_the_results": {"notes": ["The direction of the lowest principal value lies 12° from c.", "The conductivity would be 20% higher without four-phonon scattering, and 1% lower in the relaxation-time approximation.", "Our own correction for the longest sound waves, which phono3py's mesh samples poorly, gives 8% of the conductivity.", "The grains' walls are taken to scatter every phonon. The conductivity in grains includes 0.24 W/(m K) of tunnelling, which was calculated again with the walls' scattering added to the modes' widths. The values by axis within one grain include tunnelling.", "Tunnelling isn't calculated again for the mean values without four-phonon scattering and with one isotope of each element, but is held at 0.23 W/(m K).", "By the fitted force constants, the lowest optical mode at Γ is 56 cm⁻¹, moving the atoms mostly along b, with 79% of its kinetic energy on Cs and 11% on Cr; and the lowest mode of the waves that double the cell, at q = (0, 0, 1/2), is 41 cm⁻¹, moving the atoms mostly along a, with 51% of its kinetic energy on S (20% on S4 and 14% on S2) and 49% on Cr (27% on Cr2 and 15% on Cr1). A mode can be low because its atoms are heavy, so these shares needn't show which atom is held most loosely.", "A separate calculation of its harmonic spectrum, by frozen waves, found no imaginary mode at its own wavevectors.", "The remaining notes are on the crystal's structure and ground state.", "Learned potentials relaxed some other structures of this formula and put them higher, and DFT didn't calculate them, so one may still be lower.", "Without a U, the gap in r²SCAN of a compound with moments on an open d shell can be several times too narrow."]}, "run_times": {"this_property": ["Drawing of randomly displaced supercells: 2 s on 4 vCPUs (Intel Xeon).", "r²SCAN single point, 54 runs (spin-polarised): from 25 s (84 atoms, 5 k-points) to 3.5 min (140 atoms, 12 k-points) on 16 vCPUs (AMD EPYC), summing to 74 min.", "PBEsol+U single point, 2 runs (28 atoms, spin-polarised): 13 s (40 k-points) and 18 s (96 k-points) on 16 vCPUs (AMD EPYC).", "PBEsol+U relaxation (28 atoms, 40 k-points, spin-polarised, 5 steps): 23 s on 16 vCPUs (AMD EPYC).", "PBEsol+U single point with band energies, 3 runs (28 atoms, 96 k-points, spin-polarised): from 26 s (bands at 15 k-points) to 36 s (bands at 27 k-points) on 16 vCPUs (AMD EPYC), summing to 97 s.", "PBEsol+U DFPT permittivity and Born charges with their ground state (28 atoms, 54 k-points, 144-point k-mesh for the density and further k-points of its own for the field's response, spin-polarised): 3.6 min on 32 vCPUs (AMD EPYC).", "phono3py and FourPhonon, phonon Boltzmann transport with three-phonon scattering and randomly sampled four-phonon processes, after a fit of force constants to given forces (14 atoms, 630 three-phonon q-points): 8.2 min on 16 vCPUs (AMD EPYC).", "Together these used 24 vCPU-hours."]}}